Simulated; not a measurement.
{"formula": "Ag2BiInS4", "space_group": "Pmn2_1", "property": "phonon spectrum", "method": {"name": "harmonic phonons by finite displacements in r²SCAN+rVV10", "program": "The DFT code for the forces and phonopy 4.13 for the dynamical matrices, with our own scripts for the force constants, their interpolation and the sums", "known_error": "In our tests of r²SCAN on insulators without moments, the highest optical frequency at Γ, without any longitudinal shift, was typically 1.3% from the measured one (91 crystals) and the entropy at 298 K 1.2% (62), with nine in ten within about 6 and 4%, but one soft polar mode was 30% too low. Those tests had phonopy's usual interpolation, and not this one, which hasn't been tested against measurement. It's least sure for the softest sound waves, which it can make too stiff or too soft, and so for the displacements, above all in layers, chains or molecules."}, "notes": ["The force constants are from frozen waves at 8 distinct wavevectors, on a superlattice that is at least 12 Å across.", "The LO–TO splitting is from Born charges and ε∞ found by perturbation theory with r²SCAN.", "The optical frequencies at Γ are without the shift of the longitudinal modes.", "The sums over the modes are given whether or not the crystal survives to each temperature, and leave out anharmonicity and thermal expansion.", "An instability between the calculated wavevectors could be missed, as could a weak one to a uniform strain.", "The Debye temperature is that of a Debye spectrum with the same mean frequency, and can lie far from the usual one, which rests on the sound waves.", "Wavevectors q are in the reciprocal axes of the conventional cell.", "The vibrations are calculated without spin–orbit coupling, which can shift them with such heavy atoms.", "The remaining notes are on the crystal's structure and ground state.", "r²SCAN+rVV10 puts Cu's and Ag's filled d levels too high, so such a compound's gap is typically 0.6 to 1.1 eV too narrow, and can close.", "With spin–orbit coupling a gap in r²SCAN+rVV10 is usually too narrow, so it needn't be nearer the real one than the gap without."], "structure": {"cell": {"a": 9.318, "b": 6.651, "c": 6.427}, "sites": [["Ag", "4b", 0.2557, 0.1907, 0], ["Bi", "2a", 0, 0.2741, 0.4865], ["In", "2a", 0, 0.6592, 1.0076], ["S", "2a", 0, 0.3036, 0.8916], ["S", "2a", 0, 0.6571, 0.3984], ["S", "4b", 0.2211, 0.8192, 0.8943]], "relaxed_in": "r²SCAN+rVV10", "starting_structure": "a calculated one from the Alexandria database"}, "values": {"has_imaginary_modes": false, "highest_frequency_cm-1": 365, "optical_frequencies_at_gamma_cm-1": [29, 34, 35, 36, 37, 40, 41, 43, 49, 53, 53, 55, 58, 73, 90, 97, 101, 106, 108, 117, 124, 152, 162, 188, 191, 195, 202, 209, 215, 216, 220, 223, 225, 243, 243, 264, 266, 288, 291, 304, 309, 316, 318, 345, 354], "highest_longitudinal_frequency_at_gamma_cm-1": 360, "frequencies_at_zone_boundary_cm-1": {"q = (1/2, 0, 1/2)": [15, 15, 28, 28, 35, 35, 42, 42, 44, 44, 51, 51, 52, 52, 62, 62, 83, 83, 100, 100, 111, 111, 119, 119, 183, 183, 190, 190, 202, 202, 204, 204, 219, 219, 231, 231, 250, 250, 265, 265, 286, 286, 306, 306, 328, 328, 357, 357], "q = (0, 0, 1/2)": [18, 18, 24, 24, 31, 31, 32, 32, 44, 44, 47, 47, 52, 52, 55, 55, 77, 77, 101, 101, 110, 110, 128, 128, 153, 153, 195, 195, 196, 196, 211, 211, 211, 211, 231, 231, 251, 251, 268, 268, 288, 288, 313, 313, 316, 316, 349, 349], "q = (0, 1/2, 0)": [21, 23, 24, 26, 29, 34, 34, 40, 40, 43, 46, 50, 52, 56, 56, 58, 73, 74, 100, 102, 107, 112, 121, 129, 148, 161, 190, 195, 203, 205, 208, 211, 214, 216, 222, 232, 244, 248, 258, 267, 288, 290, 301, 317, 317, 318, 349, 351], "q = (1/2, 1/2, 1/2)": [22, 22, 32, 32, 35, 35, 38, 38, 44, 44, 47, 47, 51, 51, 56, 56, 85, 85, 104, 104, 117, 117, 119, 119, 177, 177, 188, 188, 195, 195, 209, 209, 226, 226, 230, 230, 251, 251, 263, 263, 285, 285, 303, 303, 325, 325, 355, 355], "q = (1/2, 0, 0)": [23, 23, 26, 26, 38, 38, 43, 43, 49, 49, 51, 51, 60, 60, 63, 63, 73, 73, 97, 97, 107, 107, 115, 115, 190, 190, 193, 193, 197, 197, 216, 216, 219, 219, 223, 223, 243, 243, 264, 264, 289, 289, 303, 303, 332, 332, 363, 363], "q = (0, 1/2, 1/2)": [23, 23, 28, 28, 33, 33, 41, 41, 42, 42, 46, 46, 47, 47, 52, 52, 76, 76, 99, 99, 116, 116, 130, 130, 153, 153, 194, 194, 197, 197, 213, 213, 214, 214, 229, 229, 252, 252, 265, 265, 285, 285, 310, 310, 317, 317, 349, 349], "q = (1/2, 1/2, 0)": [26, 26, 30, 30, 32, 32, 38, 38, 46, 46, 53, 53, 56, 56, 62, 62, 80, 80, 100, 100, 110, 110, 117, 117, 175, 175, 191, 191, 203, 203, 209, 209, 221, 221, 228, 228, 246, 246, 262, 262, 289, 289, 302, 302, 329, 329, 356, 356]}, "dispersion_cm-1": {"(ζ, 0, 0)": {"ζ = 0": [0, 0, 0, 29, 34, 35, 36, 37, 40, 41, 43, 49, 53, 53, 55, 58, 73, 90, 97, 101, 106, 107, 117, 127, 162, 188, 191, 191, 195, 202, 211, 215, 216, 220, 225, 227, 243, 243, 264, 266, 287, 291, 304, 309, 318, 345, 354, 360], "ζ = 1/4*": [13, 14, 30, 31, 35, 36, 39, 42, 45, 47, 48, 51, 53, 53, 57, 59, 72, 88, 94, 101, 104, 107, 117, 123, 175, 189, 191, 193, 195, 201, 213, 216, 216, 220, 224, 226, 243, 243, 264, 265, 288, 291, 303, 306, 322, 340, 357, 364], "ζ = 1/2": [23, 23, 26, 26, 38, 38, 43, 43, 49, 49, 51, 51, 60, 60, 63, 63, 73, 73, 97, 97, 107, 107, 115, 115, 190, 190, 193, 193, 197, 197, 216, 216, 219, 219, 223, 223, 243, 243, 264, 264, 289, 289, 303, 303, 332, 332, 363, 363]}, "(0, ζ, 0)": {"ζ = 0": [0, 0, 0, 29, 34, 35, 36, 37, 40, 41, 43, 49, 53, 53, 55, 58, 73, 91, 97, 101, 106, 108, 117, 124, 152, 162, 191, 195, 202, 204, 209, 215, 216, 220, 223, 225, 243, 243, 264, 273, 287, 291, 304, 316, 318, 319, 345, 357], "ζ = 1/4*": [14, 17, 27, 31, 34, 35, 38, 39, 40, 40, 43, 49, 50, 54, 54, 56, 70, 84, 98, 104, 106, 109, 119, 127, 150, 162, 191, 195, 203, 205, 209, 211, 215, 218, 221, 230, 243, 246, 261, 270, 288, 290, 302, 316, 318, 318, 347, 354], "ζ = 1/2": [21, 23, 24, 26, 29, 34, 34, 40, 40, 43, 46, 50, 52, 56, 56, 58, 73, 74, 100, 102, 107, 112, 121, 129, 148, 161, 190, 195, 203, 205, 208, 211, 214, 216, 222, 232, 244, 248, 258, 267, 288, 290, 301, 317, 317, 318, 349, 351]}, "(0, 0, ζ)": {"ζ = 0": [0, 0, 0, 29, 34, 35, 36, 37, 40, 41, 43, 49, 53, 53, 55, 58, 74, 90, 97, 101, 106, 107, 117, 124, 152, 162, 188, 191, 200, 209, 215, 215, 216, 220, 223, 225, 243, 254, 266, 269, 289, 291, 309, 316, 317, 318, 347, 354], "ζ = 1/4*": [10, 15, 27, 32, 33, 34, 35, 39, 41, 41, 42, 44, 51, 52, 55, 57, 68, 88, 98, 101, 108, 109, 122, 127, 152, 159, 190, 193, 200, 205, 211, 212, 212, 216, 228, 229, 245, 254, 267, 268, 287, 290, 310, 316, 316, 318, 348, 352], "ζ = 1/2": [18, 18, 24, 24, 31, 31, 32, 32, 44, 44, 47, 47, 52, 52, 55, 55, 77, 77, 101, 101, 110, 110, 128, 128, 153, 153, 195, 195, 196, 196, 211, 211, 211, 211, 231, 231, 251, 251, 268, 268, 288, 288, 313, 313, 316, 316, 349, 349]}}, "density_of_states": {"bin_width_cm-1": 20, "percent_of_modes": [2, 14, 16, 3, 4, 8, 3, 1, 2, 7, 8, 6, 4, 4, 4, 5, 3, 4, 0]}, "mean_frequency_cm-1": 156, "mean_frequency_by_element_cm-1": {"Ag": 67, "Bi": 75, "In": 124, "S": 228}, "debye_temperature_of_the_mean_frequency_K": 299, "widest_gap_cm-1": 18, "branch_groups": [{"branches": 24, "range_cm-1": [0, 130], "kinetic_energy_percent": {"Ag": 46, "Bi": 22, "In": 20, "S": 11}}, {"branches": 12, "range_cm-1": [148, 232], "kinetic_energy_percent": {"S": 89}}, {"branches": 4, "range_cm-1": [242, 273], "kinetic_energy_percent": {"S": 89}}, {"branches": 2, "range_cm-1": [285, 291], "kinetic_energy_percent": {"S": 87, "In": 13}}, {"branches": 6, "range_cm-1": [301, 365], "kinetic_energy_percent": {"S": 88, "In": 10}}], "zero_point_energy_meV_per_atom": 28.9, "vibrational_free_energy_meV_per_atom": {"50 K": 27, "100 K": 20, "200 K": -7, "298 K": -44, "600 K": -200, "1000 K": -467}, "vibrational_entropy_J_per_K_mol_atoms": {"50 K": 9.1, "100 K": 18.3, "200 K": 31.7, "298 K": 40.7, "600 K": 57.6, "1000 K": 70.2}, "isochoric_heat_capacity_J_per_K_mol_atoms": {"50 K": 10.3, "100 K": 16.4, "200 K": 21.8, "298 K": 23.4, "600 K": 24.5, "1000 K": 24.8}, "isochoric_specific_heat_at_298_K_J_per_g_K": 0.28, "mean_on_site_force_constant_N_per_m": {"Ag": 43, "Bi": 119, "In": 160, "S": 111}, "rms_displacement_along_one_axis_at_298_K_Å": {"Ag": 0.198, "Bi": 0.158, "In": 0.146, "S": 0.153}, "rms_displacement_along_one_axis_at_0_K_Å": {"Ag": 0.058, "Bi": 0.042, "In": 0.045, "S": 0.058}, "rms_displacement_by_axis_at_298_K_Å": {"Ag": {"a": 0.185, "b": 0.203, "c": 0.205}, "Bi": {"a": 0.12, "b": 0.167, "c": 0.181}, "In": {"a": 0.129, "b": 0.16, "c": 0.148}, "S": {"a": 0.132, "b": 0.16, "c": 0.166}}}, "ground_state": {"method": "r²SCAN+rVV10", "program": "dft", "energy_above_hull_meV_per_atom": 76, "magnetic_order": "none"}, "notes_on_the_results": {"notes": ["For the interpolation, each force constant, apart from the dipoles' part, which is summed by Ewald's method, is shared among its pair's periodic images, with weights that fall as the seventh power of their distance, and the shares are then adjusted to meet Born and Huang's conditions of rotational invariance and zero stress. That leaves the modes at the superlattice's own wavevectors as they were calculated.", "The zone's boundary is listed only where a wave doubles the cell. The softest mode there has 43% of its kinetic energy on Bi, 26% on Ag, 16% on S and 15% on In. Bi moves furthest.", "The dispersion's lines are in the reciprocal axes of the conventional cell, and run from Γ up to the wave that doubles the primitive cell. A point with * is interpolated, which is least sure for the lowest branches, and can make a real mode imaginary, or an imaginary one real. At ζ = 0 the longitudinal modes have their shift for that direction."]}, "run_times": {"this_property": ["r²SCAN+rVV10 single point (16 atoms, 64 k-points): 43 s on 4 vCPUs (Intel Xeon).", "r²SCAN+rVV10 single point, 118 runs: from 8 s (16 atoms, 64 k-points) to 1.7 min (32 atoms, 32 k-points) on 16 vCPUs, summing to 62 min.", "r²SCAN DFPT permittivity and Born charges with their ground state (16 atoms, 36 k-points, 144-point k-mesh for the density and further k-points of its own for the field's response): 2.4 min on 16 vCPUs (Intel Xeon).", "phonopy, phonon spectrum and thermal properties from given force constants (16 atoms): 3 s on 4 vCPUs (AMD EPYC).", "phonopy, phonon spectrum and thermal properties from given force constants (16 atoms): 11 s on 1 vCPU (Intel Xeon).", "phonopy, phonon density of states from given force constants (16 atoms): 2 s on 1 vCPU (Intel Xeon).", "phonopy, phonon dispersion from given force constants (16 atoms): 1 s on 1 vCPU (Intel Xeon).", "Together these used 17 vCPU-hours."]}}